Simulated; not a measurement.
{"series": "Ions by the loss of NH2 from TiCp(NH2)ₙ, in the gas", "what_changes": "the number of NH2 ligands, n", "about": "These values are gathered from the members' own records, and the series may have further members that aren't given here. A pair of members is compared in the methods that have both. The methods disagree on it if two put it in opposite orders, each by more than any stated margin, and it's otherwise too close to tell if one is within that margin. Signs are counted likewise. A percentage is null where the mean size is within the margin. Agreement between methods doesn't show that they're right.", "quantities": [{"quantity": "the threshold at 0 K of dissociative attachment, with the electron on what is lost, in eV", "methods_and_checks": ["A threshold is the least energy that an electron has to bring for the parts at rest, with no barrier or resonance calculated, and a negative one means that the step gives out energy. Single points in PySCF, in a triple-zeta basis with diffuse functions (quadruple zeta for CCSD(T)), on ωB97X-D3(BJ) structures, with a shared spin–orbit shift and, unless the value is vertical, zero-point energy. A member may never have been made. Each ion has the lowest form that any start reached. Other isomers weren't searched for, and may lie lower. Thresholds of attachment aren't checked against measurements."], "members": [{"member": "e⁻ + TiCp(NH2) → TiCp + NH2⁻", "note": "The doublet of TiCp lies too close to its quartet to be sure of its spin.", "ωB97M-V": 3.6, "PBE0-D3(BJ)": 3.6, "r²SCAN-D4": 3.63, "B2GP-PLYP-D3(BJ)": 3.6, "CCSD(T)": 3.62}, {"member": "e⁻ + TiCp(NH2)2 → TiCp(NH2) + NH2⁻", "ωB97M-V": 3.19, "PBE0-D3(BJ)": 3.23, "r²SCAN-D4": 3.29, "B2GP-PLYP-D3(BJ)": 3.25, "CCSD(T)": 3.3}, {"member": "e⁻ + TiCp(NH2)3 → TiCp(NH2)2 + NH2⁻", "ωB97M-V": 2.34, "PBE0-D3(BJ)": 2.51, "r²SCAN-D4": 2.71, "B2GP-PLYP-D3(BJ)": 2.67}], "agreement": {"margin": 0.05, "all methods": {"on_each_member's_sign": {"agree": 3, "disagree": 0}, "on_each_pair's_order": {"agree": 3, "disagree": 0}}, "PBE0-D3(BJ) against ωB97M-V": {"on_each_member's_sign": {"agree": 3, "disagree": 0}, "on_each_pair's_order": {"agree": 3, "disagree": 0}, "mean_difference": 0.07, "mean_absolute_difference_as_percent_of_the_mean_size": 2.3, "mean_absolute_difference_in_changes_between_members_as_percent_of_their_mean_size": 13.5}, "r²SCAN-D4 against ωB97M-V": {"on_each_member's_sign": {"agree": 3, "disagree": 0}, "on_each_pair's_order": {"agree": 3, "disagree": 0}, "mean_difference": 0.167, "mean_absolute_difference_as_percent_of_the_mean_size": 5.5, "mean_absolute_difference_in_changes_between_members_as_percent_of_their_mean_size": 27.0}, "B2GP-PLYP-D3(BJ) against ωB97M-V": {"on_each_member's_sign": {"agree": 3, "disagree": 0}, "on_each_pair's_order": {"agree": 3, "disagree": 0}, "mean_difference": 0.13, "mean_absolute_difference_as_percent_of_the_mean_size": 4.3, "mean_absolute_difference_in_changes_between_members_as_percent_of_their_mean_size": 26.2}, "CCSD(T) against ωB97M-V": {"on_each_member's_sign": {"agree": 2, "disagree": 0}, "on_each_pair's_order": {"agree": 1, "disagree": 0}, "mean_difference": 0.065, "mean_absolute_difference_as_percent_of_the_mean_size": 1.9, "mean_absolute_difference_in_changes_between_members_as_percent_of_their_mean_size": 22.0}}}, {"quantity": "the threshold at 0 K of dissociative ionisation, in eV", "methods_and_checks": ["A threshold is the least energy that an electron has to bring for the parts at rest, with no barrier or resonance calculated, and a negative one means that the step gives out energy. Single points in PySCF, in a triple-zeta basis with diffuse functions (quadruple zeta for CCSD(T)), on ωB97X-D3(BJ) structures, with a shared spin–orbit shift and, unless the value is vertical, zero-point energy. A member may never have been made. Each ion has the lowest form that any start reached. Other isomers weren't searched for, and may lie lower. The check that follows covers only the members that are marked as within it. On 16 measured thresholds of dissociative ionisation (of halomethanes, three hydrides and three carbonyls), ωB97M-V is off by a mean of 0.25 eV (2.1%), which passes the limit of 3% that was set beforehand, as do its trends."], "members": [{"member": "e⁻ + TiCp(NH2) → TiCp⁺ + NH2 + 2 e⁻", "ωB97M-V": 9.69, "PBE0-D3(BJ)": 9.64, "r²SCAN-D4": 9.7, "B2GP-PLYP-D3(BJ)": 9.77, "CCSD(T)": 9.92}, {"member": "e⁻ + TiCp(NH2)2 → TiCp(NH2)⁺ + NH2 + 2 e⁻", "ωB97M-V": 9.86, "PBE0-D3(BJ)": 9.75, "r²SCAN-D4": 9.81, "B2GP-PLYP-D3(BJ)": 9.88, "CCSD(T)": 10.06}, {"member": "e⁻ + TiCp(NH2)3 → TiCp(NH2)2⁺ + NH2 + 2 e⁻", "ωB97M-V": 9.37, "PBE0-D3(BJ)": 9.28, "r²SCAN-D4": 9.31, "B2GP-PLYP-D3(BJ)": 9.36}], "agreement": {"margin": 0.05, "all methods": {"on_each_member's_sign": {"agree": 3, "disagree": 0}, "on_each_pair's_order": {"agree": 3, "disagree": 0}}, "PBE0-D3(BJ) against ωB97M-V": {"on_each_member's_sign": {"agree": 3, "disagree": 0}, "on_each_pair's_order": {"agree": 3, "disagree": 0}, "mean_difference": -0.0833, "mean_absolute_difference_as_percent_of_the_mean_size": 0.9, "mean_absolute_difference_in_changes_between_members_as_percent_of_their_mean_size": 12.2}, "r²SCAN-D4 against ωB97M-V": {"on_each_member's_sign": {"agree": 3, "disagree": 0}, "on_each_pair's_order": {"agree": 3, "disagree": 0}, "mean_difference": -0.0333, "mean_absolute_difference_as_percent_of_the_mean_size": 0.4, "mean_absolute_difference_in_changes_between_members_as_percent_of_their_mean_size": 14.3}, "B2GP-PLYP-D3(BJ) against ωB97M-V": {"on_each_member's_sign": {"agree": 3, "disagree": 0}, "on_each_pair's_order": {"agree": 3, "disagree": 0}, "mean_difference": 0.03, "mean_absolute_difference_as_percent_of_the_mean_size": 0.4, "mean_absolute_difference_in_changes_between_members_as_percent_of_their_mean_size": 18.4}, "CCSD(T) against ωB97M-V": {"on_each_member's_sign": {"agree": 2, "disagree": 0}, "on_each_pair's_order": {"agree": 1, "disagree": 0}, "mean_difference": 0.215, "mean_absolute_difference_as_percent_of_the_mean_size": 2.2, "mean_absolute_difference_in_changes_between_members_as_percent_of_their_mean_size": 17.6}}}, {"quantity": "the threshold at 0 K of dissociative attachment, with the electron on what remains, in eV", "methods_and_checks": ["A threshold is the least energy that an electron has to bring for the parts at rest, with no barrier or resonance calculated, and a negative one means that the step gives out energy. Single points in PySCF, in a triple-zeta basis with diffuse functions (quadruple zeta for CCSD(T)), on ωB97X-D3(BJ) structures, with a shared spin–orbit shift and, unless the value is vertical, zero-point energy. A member may never have been made. Each ion has the lowest form that any start reached. Other isomers weren't searched for, and may lie lower. Thresholds of attachment aren't checked against measurements."], "members": [{"member": "e⁻ + TiCp(NH2) → TiCp⁻ + NH2", "note": "The methods disagree on the spin of TiCp⁻: the quintet is lower in PBE0-D3(BJ) and r²SCAN-D4, by up to 0.15 eV. The relaxed TiCp⁻ is taken as the triplet in every method. In r²SCAN-D4, TiCp⁻ slid away from the electronic state that it started in.", "ωB97M-V": 3.74, "PBE0-D3(BJ)": 3.81, "r²SCAN-D4": 3.78, "B2GP-PLYP-D3(BJ)": 3.81, "CCSD(T)": 3.75}, {"member": "e⁻ + TiCp(NH2)2 → TiCp(NH2)⁻ + NH2", "note": "The methods disagree on the spin of TiCp(NH2)⁻: the quartet is lower in PBE0-D3(BJ) and r²SCAN-D4, by up to 0.16 eV. The relaxed TiCp(NH2)⁻ is taken as the doublet in every method. In ωB97M-V, TiCp(NH2)⁻ is a mixture of spins (⟨S²⟩ is 1.43, against 0.75 for a pure doublet), and no energy is corrected for that.", "ωB97M-V": 3.86, "PBE0-D3(BJ)": 3.78, "r²SCAN-D4": 3.77, "B2GP-PLYP-D3(BJ)": 4.01, "CCSD(T)": 4.01}, {"member": "e⁻ + TiCp(NH2)3 → TiCp(NH2)2⁻ + NH2", "ωB97M-V": 3.0, "PBE0-D3(BJ)": 3.08, "r²SCAN-D4": 3.24, "B2GP-PLYP-D3(BJ)": 3.43}], "agreement": {"margin": 0.05, "all methods": {"on_each_member's_sign": {"agree": 3, "disagree": 0}, "on_each_pair's_order": {"agree": 2, "disagree": 0, "too_close_to_tell": 1}}, "PBE0-D3(BJ) against ωB97M-V": {"on_each_member's_sign": {"agree": 3, "disagree": 0}, "on_each_pair's_order": {"agree": 2, "disagree": 0, "too_close_to_tell": 1}, "mean_difference": 0.0233, "mean_absolute_difference_as_percent_of_the_mean_size": 2.2, "mean_absolute_difference_in_changes_between_members_as_percent_of_their_mean_size": 18.6}, "r²SCAN-D4 against ωB97M-V": {"on_each_member's_sign": {"agree": 3, "disagree": 0}, "on_each_pair's_order": {"agree": 2, "disagree": 0, "too_close_to_tell": 1}, "mean_difference": 0.0633, "mean_absolute_difference_as_percent_of_the_mean_size": 3.5, "mean_absolute_difference_in_changes_between_members_as_percent_of_their_mean_size": 38.4}, "B2GP-PLYP-D3(BJ) against ωB97M-V": {"on_each_member's_sign": {"agree": 3, "disagree": 0}, "on_each_pair's_order": {"agree": 3, "disagree": 0}, "mean_difference": 0.217, "mean_absolute_difference_as_percent_of_the_mean_size": 6.1, "mean_absolute_difference_in_changes_between_members_as_percent_of_their_mean_size": 41.9}, "CCSD(T) against ωB97M-V": {"on_each_member's_sign": {"agree": 2, "disagree": 0}, "on_each_pair's_order": {"agree": 1, "disagree": 0}, "mean_difference": 0.08, "mean_absolute_difference_as_percent_of_the_mean_size": 2.1, "mean_absolute_difference_in_changes_between_members_as_percent_of_their_mean_size": 116.7}}}]}